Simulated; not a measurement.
{"formula": "Sc2Mg3Ag", "space_group": "Pmm2", "property": "magnetic ground state among collinear orders", "method": {"name": "r²SCAN", "program": "dft", "known_error": "On metals with no moment on V to Ni or in an f shell in our tests, it told rightly whether a magnet has a net moment or is an antiferromagnet in 4 of 7, gave moments to 7 of 18 that have no magnetic order, and made weak magnets' moments several times too large. Its competing phases and elements may have used any of our builds. Put on one zero, their energies agreed within 0.13 meV per atom in nine of ten, but about one magnetic run in fifty ended in another state."}, "notes": ["The moments are spins alone, and a site's is that within a sphere whose radius is about 0.4 of its atom's shortest bond.", "A label such as Sc1 counts that element's sites, in the structure's order.", "The polarisation is averaged over about 0.1 eV."], "caution": "Some of these results are doubtful; see the notes after them.", "values": {"magnetic_order": "ferromagnetic", "kind_of_order_is_decided_in_this_method": false, "net_moment_μB_per_formula_unit": 0.82, "magnetisation_T": 0.072, "site_moments_μB": {"Sc1": 0.19, "Sc2": 0.24}, "spin_polarisation_at_fermi_level_percent": 23, "list_of_orders": [{"order": "another order (0.2 μB on only half of the Sc)", "energy_meV_per_magnetic_atom": -0.2}, {"order": "parallel spins (0.2 μB on only half of the Sc)", "energy_meV_per_magnetic_atom": 0}, {"order": "no moments", "energy_meV_per_magnetic_atom": 5.0}]}, "structure": {"cell": {"a": 3.169, "b": 4.898, "c": 8.5}, "sites": [["Sc", "1a", 0, 0, 0], ["Sc", "1b", 0, 0.5, 0.4671], ["Mg", "1c", 0.5, 0, 0.3157], ["Mg", "1c", 0.5, 0, 0.6531], ["Mg", "1d", 0.5, 0.5, 0.825], ["Ag", "1d", 0.5, 0.5, 0.1523]], "relaxed_in": "r²SCAN", "starting_structure": "a calculated one from the Alexandria database"}, "ground_state": {"method": "r²SCAN", "program": "dft", "energy_above_hull_meV_per_atom": 71}, "notes_on_the_results": {"notes": ["By their coarse meshes of k-points, the list's energies can be several meV off.", "The magnetic order is undecided, since the lowest states are too close to rank with confidence. One of them has opposed spins and no net moment, and the values are for another. DFT often gives a metal weak moments that the real one lacks, so this one's may not be real.", "This is the lowest state found from ten collinear starts. The list's distances and energies, per Sc, are from rougher runs with fewer k-points, on the structure relaxed from parallel spins. With the two compared states relaxed and with the full k-points, the best other state lies 2.2 meV per Sc higher."]}}